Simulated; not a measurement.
{"formula": "LaCoP", "space_group": "I4_1md", "property": "magnetic ground state among collinear orders", "method": {"name": "r²SCAN", "program": "dft", "known_error": "On metals of V to Ni other than oxides and halides in our tests, it told rightly whether a magnet has a net moment or is an antiferromagnet in 82 of 96, made strong magnets' net moments 14% too large on average, and gave moments to 13 of 22 that have no magnetic order. Its competing phases and elements may have used any of our builds. Put on one zero, their energies agreed within 0.13 meV per atom in nine of ten, but about one magnetic run in fifty ended in another state."}, "notes": ["The moments are spins alone, and a site's is that within a sphere whose radius is about 0.4 of its atom's shortest bond.", "Moments that are too large can reverse the polarisation's sign, as they do in iron.", "r²SCAN puts the magnetic metals Cr, Fe and Co too low in energy beside many of their compounds, so one that has been made can seem unstable, most of all where that element is among its competing phases.", "In our tests r²SCAN made most magnetic metals' net moments too large, a few by over half. A weak moment can be several times too large, and even a large one may not be real."], "caution": "Some of these results are doubtful; see the notes after them.", "values": {"magnetic_order": "ferromagnetic", "kind_of_order_is_decided_in_this_method": true, "net_moment_μB_per_formula_unit": 1.01, "magnetisation_T": 0.2, "site_moments_μB": {"La": -0.14, "Co": 1.39}, "spin_polarisation_at_fermi_level_percent": -74, "list_of_orders": [{"order": "parallel spins", "energy_meV_per_magnetic_atom": 0}, {"order": "spins opposed in 2/3 of the bridged Co–Co pairs at 4.08 Å, none of the other Co–Co pairs at 4.08 Å and 2/3 of the Co–Co pairs at 5.77 Å", "energy_meV_per_magnetic_atom": 7.0}, {"order": "spins opposed in 1/3 of the bridged Co–Co pairs at 4.08 Å, half of the other Co–Co pairs at 4.08 Å and 5/6 of the Co–Co pairs at 5.77 Å", "energy_meV_per_magnetic_atom": 38}]}, "structure": {"cell": {"a": 4.084, "c": 14.12}, "sites": [["La", "4a", 0, 0, 0], ["Co", "4a", 0, 0, 0.4174], ["P", "4a", 0, 0, 0.5804]], "relaxed_in": "r²SCAN", "starting_structure": "a calculated one from the Alexandria database"}, "ground_state": {"method": "r²SCAN", "program": "dft", "energy_above_hull_meV_per_atom": 195}, "notes_on_the_results": {"notes": ["By their coarse meshes of k-points, the list's energies can be several meV off.", "The polarisation is averaged over about 0.1 eV, and is negative since it favours the minority spin.", "This is the lowest state found from ten collinear starts. The list's distances and energies, per Co, are from rougher runs with fewer k-points, on the structure relaxed from parallel spins. With the two compared states relaxed and with the full k-points, the best other state lies 5.7 meV per Co higher. The best other state turns over less often than the simplest orders do, as with two layers up and two down, or unevenly, as with one spin in four. Against parallel spins, the lowest of the simplest lies at +33 meV per Co with the full k-points. The list leaves out further states, from +39 up.", "The majority spin has a gap of 0.28 eV, with the Fermi level within 0.05 eV of its upper edge."]}}